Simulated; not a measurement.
{"formula": "LaCO", "space_group": "C2/m", "property": "point defect", "of": {"defect": "O vacancy"}, "method": {"name": "DD-RSH-CAM supercell at one k-point, with the atoms held where r²SCAN left them after a search in PBEsol, and corrected for its size", "program": "VASP 6.6.1, with our DFT code for the band gap and the permittivities, and pydefect 0.10.1 for the correction", "known_error": "Seven anion vacancies' levels were 0.2 eV from measured ones on average."}, "notes": ["Charges from +2 to −2 were calculated, in a supercell of 48 atoms whose images lie 9.7 Å apart. There, at one mean-value k-point, away from Γ, VASP relaxed eleven defect structures with PBEsol, and then, with r²SCAN, the best at each charge that the defect held. A relaxation stops, often at its first step in the second functional, once it is predicted to gain under 4 meV more in the first or 8 meV in the second, and that gain is counted. One that runs out of steps may have up to 50 meV left. The size correction (after Kumagai and Oba) uses a static permittivity of 12.9 to 15.1 by axis.", "In our tests on nine oxides of Zn, Cd or main-group metals, DD-RSH-CAM's gap was always wider than the measured one, by 0.7 eV on average. So this gap may be too wide, and levels may lie nearer one edge or both than is given.", "The remaining notes are on the crystal's structure and ground state.", "The gap in r²SCAN is typically 20 to 30% too narrow, by our tests."], "caution": "Some of these results are doubtful; see the notes after them.", "values": {"host_band_gap_eV": 5.51, "stable_charges": [2, 1, 0], "transition_levels": [{"charges": "+2/+1", "above_valence_band_eV": 3.67, "below_conduction_band_eV": 1.84}, {"charges": "+1/0", "above_valence_band_eV": 4.39, "below_conduction_band_eV": 1.13}]}, "structure": {"cell": {"a": 7.087, "b": 4.003, "c": 7.351, "beta": 95.47}, "sites": [["La", "4i", 0.184, 0, 0.2077], ["C", "4i", 0.4594, 0, 0.5718], ["O", "4i", 0.1524, 0, 0.8794]], "relaxed_in": "r²SCAN", "starting_structure": "a calculated one from the Materials Project"}, "ground_state": {"method": "r²SCAN", "program": "our DFT code", "energy_above_hull_meV_per_atom": 34, "magnetic_order": "none"}, "notes_on_the_results": {"notes": ["VASP then ran DD-RSH-CAM on three of the defect's structures and on the perfect cell, with the atoms held. Those are the states that were stable in r²SCAN or might become so, and the hybrid hasn't tested any other charge. The valence-band top is the perfect cell's highest level, moved by r²SCAN's step from its k-point to the true top, and the gap of 5.5 eV is DD-RSH-CAM's by our DFT code. DD-RSH-CAM's share of exact exchange falls from 100% at short range to 23% at long range, which is the inverse of the crystal's electronic permittivity, and is half way between at 0.3 Å.", "As the Fermi level rises through the gap, the defect's charge goes from +2 to +1, then 0. (+2/+1) lies 3.67 eV above the valence-band top and 1.84 eV below the conduction-band bottom. (+1/0) lies 4.39 eV above the valence-band top and 1.13 eV below the conduction-band bottom. No negative state was found to be stable in the gap.", "Counting from the valence-band top, the study from r²SCAN's energies, in HSE06's gap of 4.4 eV, has (+2/+1) at 2.99 eV; (+1/0) at 4.42 eV. That puts (+2/+1) 1.44 eV and (+1/0) 0.00 eV below HSE06's conduction-band bottom. Not all of that study's levels are settled.", "At a charge of 0, its 4 nearest La (at first 2.40 to 2.43 Å away) move about 0.15 Å outwards, and its nearest O (at first 2.92 Å away) moves about 0.05 Å inwards. At a charge of +1, with one unpaired electron and 75% of the atoms' spin on four La, its 4 nearest La (at first 2.40 to 2.43 Å away) move about 0.15 Å outwards, and its nearest O (at first 2.92 Å away) moves about 0.1 Å inwards. At a charge of +2, its 4 nearest La (at first 2.40 to 2.43 Å away) move about 0.25 Å outwards, and its nearest O (at first 2.92 Å away) moves about 0.15 Å inwards.", "Much of the conduction-band bottom lies on La, whose 4f levels r²SCAN misplaces, so the defect's levels are less sure than usual."]}, "run_times": {"this_property": ["Our DFT code, r²SCAN DFPT permittivity and Born charges with their ground state (6 atoms, 96 k-points, further k-points of its own for the field's response): 7 s on 16 vCPUs (AMD EPYC).", "Our DFT code, RPA@r²SCAN dielectric matrix at one q-point with its ground state (6 atoms, 4 k-points, 932 empty bands, 150 eV screening cutoff): 10 s on 16 vCPUs (AMD EPYC).", "Our DFT code, DD-RSH-CAM single point (6 atoms, 50 k-points): 10 s on 16 vCPUs (AMD EPYC).", "Our DFT code, DD-RSH-CAM's screened stand-in single point with band energies (6 atoms, 50 k-points, bands at 3 k-points): 26 s on 16 vCPUs (AMD EPYC).", "Our DFT code, r²SCAN single point (6 atoms, 96 k-points): 7 s on 4 vCPUs (AMD EPYC).", "Our DFT code, HSE06 single point with band energies (6 atoms, 50 k-points, bands at 3 k-points): 30 s on 16 vCPUs (AMD EPYC).", "Our DFT code, r²SCAN single point with band energies (6 atoms, 192 k-points, bands at 4 k-points): 9 s on 4 vCPUs (AMD EPYC).", "Our DFT code, r²SCAN DFPT Γ-point phonons, permittivity and Born charges with their ground state (6 atoms, 96 k-points, further k-points of its own for the field's response): 13 s on 16 vCPUs (AMD EPYC).", "pydefect, finite-size charge corrections, 13 runs: 2 to 3 s each on 4 vCPUs, summing to 29 s.", "Its runs, timed or not, include those on the perfect crystal, and the semilocal search for the defect's structures."]}}